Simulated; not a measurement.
{"formula": "LiNpCl5", "space_group": "C2/c", "property": "refractive index and optical absorption", "method": {"name": "r²SCAN+rVV10 by independent particles, moved to HSE06's gap, without excitons, local fields, phonons or spin–orbit coupling", "program": "dft", "known_error": "We have no test on magnets, and in our tests on 54 other crystals with direct gaps over 1.2 eV, it missed the refractive index measured below the gap by 3% on average."}, "notes": ["Spin–orbit coupling, which is left out, splits a partly filled f shell, and may change the gap and this spectrum markedly.", "The onsets share the error of HSE06's gap. We have no test on such magnets, and in our tests on four magnetic dioxides of actinides HSE06 missed the measured gap by 0.3 eV on average.", "Coordinates of k are in the reciprocal axes of the conventional cell.", "The remaining notes are on the crystal's structure and ground state.", "A partly filled 5f shell has several states in r²SCAN, and a calculation can end in one that is up to 0.1 eV per atom above the lowest, with another gap and another ranking of the magnetic orders.", "The ground state's moments on neptunium are the spins alone, without the orbital moments that spin–orbit coupling brings. The real moments on neptunium, and their order, may be quite different, or they may vanish.", "r²SCAN puts the filled 5f levels of neptunium too high and the empty ones too low, so the real gap may be much wider than r²SCAN's, as it was by 1.5 to 2 eV in our tests of three dioxides.", "With spin–orbit coupling a gap in r²SCAN+rVV10 is usually too narrow, so it needn't be nearer the real one than the gap without.", "r²SCAN+rVV10 can choose the wrong magnetic order, or give one to a crystal that really has none."], "caution": "Some of these results are doubtful; see the notes after them.", "structure": {"cell": {"a": 10.145, "b": 8.986, "c": 10.083, "beta": 118.38}, "sites": [["Li", "4e", 0, 0.148, 0.25], ["Np", "4c", 0.25, 0.25, 0], ["Cl", "4e", 0, 0.6695, 0.25], ["Cl", "8f", 0.1194, 0.3133, 0.1576], ["Cl", "8f", 0.1666, -0.024, 0.9731]], "relaxed_in": "r²SCAN+rVV10", "starting_structure": "a calculated one from the Alexandria database"}, "values": {"refractive_index_at_long_wavelengths": 1.74, "electronic_permittivity": 3.02, "refractive_index_at_589_nm": 1.78, "refractive_index_at_589_nm_by_polarisation": {"at 58° from a": 1.75, "along b": 1.79, "at 29° from c": 1.79}, "birefringence_at_long_wavelengths": 0.047, "birefringence_at_589_nm": 0.048, "abbe_number": 27, "onset_of_direct_absorption_at_1_per_μm_eV": 3.51, "onset_above_band_gap_eV": 0.33, "onset_of_direct_absorption_at_10_per_μm_eV": 4.67, "direct_absorption_at_589_nm_per_μm": 0, "efficiency_of_an_ideal_solar_cell_0.5_μm_thick_by_direct_absorption_percent": 1.3}, "ground_state": {"method": "r²SCAN+rVV10", "program": "dft", "energy_above_hull_meV_per_atom": 47, "magnetic_order": "ferromagnetic", "kind_of_order_is_decided_in_this_method": false}, "notes_on_the_results": {"notes": ["Every transition is moved up by 1.74 eV, which makes the least direct gap 3.20 eV, as in HSE06. That is also its band gap, to within 0.02 eV.", "The transition across r²SCAN+rVV10's least direct gap, at the zone-boundary point k = (0, 1, 0), is forbidden or nearly so: its Kane energy 2|p|²/m is under 0.01 eV. The first transition at that point whose mean Kane energy is 1 eV or more lies 2.83 eV higher.", "Direct absorption that is under 1 per μm, but can still matter in a thick piece, begins at the least direct gap of 3.20 eV.", "Some polarisation reaches 1 per μm at 3.45 eV, and at 3.54 eV all of them do, a spread of 0.09 eV. The first polarisation lies at 59° from c and the last at 30° from c, 88° apart.", "Up to 10 eV, the mean ε₂, smoothed by 0.1 eV, has peaks of 0.39 at 3.8 eV, 0.80 at 4.7 eV, 3.1 at 6.9 eV and 2.7 at 8.9 eV.", "Sunlight (AM1.5G) offers 1.1 mA/cm² above the band gap of 3.19 eV, of which a film 500 nm thick on a mirror, with no reflection at its front, absorbs 0.5. With only the radiative loss of a perfect absorber with that gap, a film's efficiency would be 1.3%. That is as uncertain as the absorption near the edge.", "The shift exceeds the gap that it corrects, so the strength of the absorption near the edge is uncertain. Where that absorption is strong, the index is uncertain too, even at long wavelengths. In a magnet one shift for all transitions is crude, and those within an ion's own shell, which colour many such crystals, are missing. With Np, spin–orbit coupling could lower the edge by anything from almost nothing to about 1.2 eV, and no value from this spectrum is corrected for that. If p, d or f levels of Np form a band edge, spin–orbit coupling mixes them, which can brighten a weak or forbidden transition, though not one that parity forbids, and can shrink the spread between polarisations. r²SCAN+rVV10 misplaces the f levels of Np, so the transitions from or to them are unreliable.", "The remaining notes are on the crystal's structure and ground state.", "The magnetic order is undecided, since the lowest states are too close to rank with confidence.", "The gap depends on the order: in r²SCAN+rVV10 and on the same k-points, another state, with opposed spins and no net moment, has a gap that is 0.09 eV wider."]}, "run_times": {"this_property": ["HSE06 single point with band energies, 2 runs (14 atoms, 18 k-points, bands at 4 k-points, spin-polarised): 4.5 to 6.1 min each on 16 vCPUs (Intel Xeon).", "PBEsol+U single point, 2 runs (14 atoms, 9 k-points, spin-polarised): 20 to 75 s each on 4 vCPUs (Intel Xeon).", "PBEsol+U search for the lowest filling of the orbitals (14 atoms, 9 k-points, spin-polarised, light settings): 2.6 min on 4 vCPUs (Intel Xeon).", "r²SCAN+rVV10 single point with independent-particle optics, 2 runs (14 atoms, 120 k-points, spin-polarised): 70 s (1 k-point for the optics, 47 empty bands) and 19 min (96 empty bands, k·p interpolation between the k-points) on 16 vCPUs.", "Together these used 8.4 vCPU-hours."]}}